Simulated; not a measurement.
{"series": "Splitting the dimer of MMeCl2, in the gas", "what_changes": "the central atom, M", "about": "These values are gathered from the members' own records, and the series may have further members that aren't given here. A pair of members is compared in the methods that have both. The methods disagree on it if two put it in opposite orders, each by more than any stated margin, and it's otherwise too close to tell if one is within that margin. Signs are counted likewise. A percentage is null where the mean size is within the margin. Agreement between methods doesn't show that they're right.", "quantities": [{"quantity": "the reaction's enthalpy at 298 K, in kJ/mol", "methods_and_checks": ["Single points, in Gaussian bases, on PBE0-D3(BJ) structures, with shared vibrational and spin–orbit terms. CCSD(T) is in a triple-zeta basis, with MP2's correction to quadruple zeta. A member may never have been made. The check that follows covers only the members that are marked as within it. On 20 measured enthalpies of splitting dimers (halides of Li, Na, K, Al, Ga, In, Sn and Fe, and Al2Me6), ωB97M-V is off by a mean of 5 kJ/mol (3.1%), and passes the marks that were set beforehand."], "members": [{"member": "BMeCl2", "note": "The lowest dimer found is a loose pair, with no bonded bridge.", "ωB97M-V": 12.4, "PBE0-D3(BJ)": 11.1, "r²SCAN-D4": 10.7, "ωB97M(2)": 10.5, "CCSD(T)": 11.0}, {"member": "AlMeCl2", "note": "It's within the check. The dimer is bridged by 2 Cl.", "ωB97M-V": 128.0, "PBE0-D3(BJ)": 132.6, "r²SCAN-D4": 129.4, "ωB97M(2)": 125.4, "CCSD(T)": 125.5}, {"member": "GaMeCl2", "note": "It's within the check. The dimer is bridged by 2 Cl.", "ωB97M-V": 101.0, "PBE0-D3(BJ)": 101.9, "r²SCAN-D4": 104.0, "ωB97M(2)": 101.8, "CCSD(T)": 100.9}, {"member": "InMeCl2", "note": "It's within the check. The dimer is bridged by 2 Cl.", "ωB97M-V": 131.8, "PBE0-D3(BJ)": 127.8, "r²SCAN-D4": 132.8, "ωB97M(2)": 133.5, "CCSD(T)": 132.0}], "agreement": {"margin": 4.0, "all methods": {"on_each_member's_sign": {"agree": 4, "disagree": 0}, "on_each_pair's_order": {"agree": 5, "disagree": 1}}, "PBE0-D3(BJ) against ωB97M-V": {"on_each_member's_sign": {"agree": 4, "disagree": 0}, "on_each_pair's_order": {"agree": 5, "disagree": 0, "too_close_to_tell": 1}, "mean_difference": 0.05, "mean_absolute_difference_as_percent_of_the_mean_size": 2.9, "mean_absolute_difference_in_changes_between_members_as_percent_of_their_mean_size": 7.3}, "r²SCAN-D4 against ωB97M-V": {"on_each_member's_sign": {"agree": 4, "disagree": 0}, "on_each_pair's_order": {"agree": 5, "disagree": 0, "too_close_to_tell": 1}, "mean_difference": 0.925, "mean_absolute_difference_as_percent_of_the_mean_size": 1.9, "mean_absolute_difference_in_changes_between_members_as_percent_of_their_mean_size": 3.8}, "ωB97M(2) against ωB97M-V": {"on_each_member's_sign": {"agree": 4, "disagree": 0}, "on_each_pair's_order": {"agree": 5, "disagree": 0, "too_close_to_tell": 1}, "mean_difference": -0.5, "mean_absolute_difference_as_percent_of_the_mean_size": 1.9, "mean_absolute_difference_in_changes_between_members_as_percent_of_their_mean_size": 4.0}, "CCSD(T) against ωB97M-V": {"on_each_member's_sign": {"agree": 4, "disagree": 0}, "on_each_pair's_order": {"agree": 5, "disagree": 0, "too_close_to_tell": 1}, "mean_difference": -0.95, "mean_absolute_difference_as_percent_of_the_mean_size": 1.1, "mean_absolute_difference_in_changes_between_members_as_percent_of_their_mean_size": 2.4}}}]}